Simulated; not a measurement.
{"formula": "TlCrTiCl6", "space_group": "C2/c", "property": "orbital make-up of the electronic states", "method": {"name": "r²SCAN+U+rVV10 (U = 1 eV on Cr and 1.4 eV on Ti), with Löwdin's projections of the states", "program": "our DFT code", "known_error": "In our tests on eleven compounds of Cr to Ni, VASP's U, which acts on other orbitals than our DFT code's, gave the d states 1 to 9 points more of the valence edge, in one made the lowest empty state another band's, and moved the d states' centre up by up to 0.4 eV and the anion's p down by up to 0.6 in the five where those were compared, while another choice of orbitals often changes a share by 10 to 60% of itself."}, "notes": ["Our DFT code projects the states on free atoms' orbitals, made orthogonal by Löwdin's method, and our own script averages over energy, so counts and shares are approximate.", "A shell's centre is the mean energy of the middle 80% of its filled states, over all its element's atoms, and its marks are the means around their 10% and 90% points. Its count includes its share of the bonds, so a formally empty shell has one too.", "Energies are from the valence-band top, and states are counted down to −17 eV. A shell may have gaps between its marks, so its centre is a mean and needn't be a level. Weight in a distant band can pull a mark far out, and the centre too.", "The U lowers the filled states of the shell that it acts on and raises the empty ones, so these figures depend on its size.", "The shares of the highest filled and the lowest empty state are means over any states that are degenerate with them. Those within 0.3 eV can differ, since a flatter band nearby can outweigh that state.", "The rest of the states lies in shells that aren't named, such as most elements' outer s, or in no orbital, as between the atoms. Most metals' empty p shells aren't projected on, so their neighbours' counts and shares take in part of that weight.", "These states are calculated without spin–orbit coupling, which would split Tl 6p.", "The remaining notes are on the crystal's structure and ground state.", "In our tests on five chlorides and bromides, the gap in r²SCAN with a U was up to 1.5 eV too narrow.", "r²SCAN+U+rVV10 can choose the wrong magnetic order, or give one to a crystal that really has none.", "With a U, an order of the d orbitals can distort a crystal far more than it really does."], "caution": "The crystal's structure or ground state is in some doubt; see the notes after the results.", "structure": {"cell": {"a": 6.637, "b": 10.809, "c": 13.805, "beta": 92.69}, "sites": [["Tl", "4a", 0, 0, 0], ["Cr", "4e", 0, 0.3233, 0.25], ["Ti", "4e", 0, 0.6622, 0.25], ["Cl", "8f", 0.1238, 0.4865, 0.3534], ["Cl", "8f", 0.1686, 0.2036, 0.862], ["Cl", "8f", 0.1881, 0.1686, 0.3427]], "relaxed_in": "r²SCAN+U+rVV10 (U = 1 eV on Cr and 1.4 eV on Ti)", "starting_structure": "a calculated one from the Alexandria database"}, "values": {"filled_shells": {"Tl 6s": {"electrons_per_atom": 2.0, "centre_eV": -4.41, "lower_mark_eV": -6.2, "upper_mark_eV": -2.1}, "Tl 6p": {"electrons_per_atom": 0.7, "centre_eV": null, "lower_mark_eV": null, "upper_mark_eV": -2.8}, "Cr 3d": {"electrons_per_atom": 4.6, "centre_eV": -1.97, "lower_mark_eV": -4.8, "upper_mark_eV": -0.2}, "Ti 3d": {"electrons_per_atom": 2.4, "centre_eV": -3.13, "lower_mark_eV": null, "upper_mark_eV": -0.7}, "Cl 3p": {"electrons_per_atom": 5.5, "centre_eV": -3.86, "lower_mark_eV": -5.3, "upper_mark_eV": -2.6}}, "shares_within_0.3_eV_of_the_valence_band_top_percent": {"Cr 3d": 67, "Cl 3p": 25, "Ti 3d": 3, "Tl 6p": 1, "the rest": 4}, "shares_within_0.3_eV_of_the_conduction_band_bottom_percent": {"Ti 3d": 82, "Cl 3p": 11, "Cr 3d": 3, "Tl 6p": 2, "the rest": 2}, "shares_of_the_highest_filled_state_percent": {"Cr 3d": 64, "Cl 3p": 28, "Ti 3d": 4, "Tl 6s": 1, "the rest": 3}, "shares_of_the_lowest_empty_state_percent": {"Ti 3d": 86, "Cl 3p": 6, "Tl 6p": 5, "the rest": 3}, "other_spins_edge_below_the_valence_band_top_eV": 1.68, "other_spins_edge_above_the_conduction_band_bottom_eV": 0.62, "top_and_bottom_have_opposite_spins": false}, "ground_state": {"method": "r²SCAN+U+rVV10", "program": "our DFT code", "energy_above_hull_meV_per_atom": 28, "magnetic_order": "ferromagnetic", "kind_of_order_is_decided_in_this_method": false}, "notes_on_the_results": {"notes": ["Part of Tl 6p lies far down, among the s bands, which pull its lower mark down to −16.2 eV, and can pull its centre too, which comes out at −6.94 eV, so neither is given as a value.", "Part of Ti 3d lies far down, among the s bands, which pull its lower mark down to −7.9 eV, so that isn't given as a value.", "The remaining notes are on the crystal's structure and ground state.", "The crystal's relaxation began in space group P-31c with 18 atoms in the primitive cell, and didn't keep that symmetry.", "The magnetic order is undecided, since the lowest states are too close to rank with confidence.", "The gap depends on the order: in r²SCAN+U+rVV10 and on the same k-points, another state, with opposed spins and no net moment, has a gap that is 0.11 eV wider.", "The electrons with a U may settle in several states, and this is the lowest that a search found in this cell."]}, "run_times": {"this_property": ["Our DFT code, r²SCAN+U+rVV10 single point with density of states (18 atoms, 75 k-points, 400-point k-mesh for the density of states, spin-polarised): 2.2 min on 16 vCPUs (Intel Xeon)."]}}